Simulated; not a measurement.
{"formula": "C15H13CdN3O5S", "space_group": "P-1", "property": "electric field gradients and quadrupole couplings", "method": {"name": "r²SCAN+rVV10", "program": "dft", "known_error": "In our tests on 74 crystals, 83 quadrupole couplings of various elements lay typically 10% from the measured ones, and within 25% four times in five, though small ones can be far off."}, "notes": ["The gradients are for atoms at rest. Vzz is the tensor's principal value of largest size. A coupling is the size of eQVzz/h, for the isotope's tabulated quadrupole moment Q (Stone, IAEA, INDC(NDS)-0833, 2021). A site's number counts its element's sites in the structure's order.", "Our tests had no ²H, and no ¹⁴N in a molecule. Where water or a CH₃, NH₃ or NH₄ group turns, a measured coupling is an average, and can be far smaller.", "The remaining notes are on the crystal's structure and ground state.", "In a crystal of molecules, the gap in r²SCAN+rVV10 was typically 35 to 45% narrower than by G₀W₀ in our tests."], "caution": "Some of these results are doubtful; see the notes after them.", "structure": {"cell": {"a": 8.898, "b": 10.251, "c": 10.248, "alpha": 119.89, "beta": 102.38, "gamma": 101.21}, "sites": [["N", "2i", 0.0651, 0.1391, 0.4272], ["N", "2i", 0.2532, 1.0091, 0.7677], ["N", "2i", 0.4073, 0.7982, 0.7065], ["H", "2i", 0.0695, 0.7619, 0.2383], ["H", "2i", 0.123, 0.0791, 0.1129], ["H", "2i", 0.161, 0.345, 0.9299], ["H", "2i", 0.2286, 0.6195, 0.0867], ["H", "2i", 0.247, 0.6092, 0.2347], ["H", "2i", 0.2539, 0.3459, 0.6159], ["H", "2i", 0.2509, 0.8707, 0.0358], ["H", "2i", 0.2995, 0.3667, 0.3073], ["H", "2i", 0.3527, 0.9049, 0.4353], ["H", "2i", 0.3753, 0.713, 0.9609], ["H", "2i", 0.3937, 0.5635, 0.5797], ["H", "2i", 0.4515, 0.2074, 0.6351], ["H", "2i", 0.4547, 0.4612, 0.0916], ["Cd", "2i", 0.1204, 0.732, 0.5995], ["C", "2i", 0.0114, 0.9782, 0.3217], ["C", "2i", 0.1137, 0.8914, 0.3224], ["C", "2i", 0.1629, 0.1026, 0.79], ["C", "2i", 0.2195, 0.2167, 0.5341], ["C", "2i", 0.233, 0.2678, 0.9081], ["C", "2i", 0.2551, 0.1127, 0.1635], ["C", "2i", 0.2737, 0.9729, 0.4346], ["C", "2i", 0.3286, 0.1387, 0.5429], ["C", "2i", 0.3274, -0.0034, 0.1203], ["C", "2i", 0.3535, 0.274, 0.2734], ["C", "2i", 0.4001, 0.3332, 0.9988], ["C", "2i", 0.4148, 0.0708, 0.8526], ["C", "2i", 0.4777, 0.6872, 0.6645], ["C", "2i", 0.4938, 0.2354, 0.9702], ["C", "2i", 0.4982, 0.0454, 0.1876], ["O", "2i", 0.0142, 0.7168, 0.7874], ["O", "2i", 0.0868, 0.5592, 0.8901], ["O", "2i", 0.1169, 0.5107, 0.6383], ["O", "2i", 0.1521, 0.5682, 0.355], ["O", "2i", 0.3097, 0.6435, 0.1831], ["S", "2i", 0.0181, 0.5568, 0.7457]], "relaxed_in": "r²SCAN+rVV10", "starting_structure": "a measured one from the Crystallography Open Database"}, "values": {"sites": {"N1": {"Vzz_1e21_V_per_m2": -7.33, "asymmetry": 0.13, "Vzz_axis": "at 58° to its shortest bond (to C)", "isotope": "14N", "quadrupole_coupling_size_MHz": 3.62, "highest_NQR_line_MHz": 2.83}, "N2": {"Vzz_1e21_V_per_m2": -7.68, "asymmetry": 0.03, "Vzz_axis": "at 60° to its shortest bond (to C)", "isotope": "14N", "quadrupole_coupling_size_MHz": 3.8, "highest_NQR_line_MHz": 2.88}, "N3": {"Vzz_1e21_V_per_m2": -7.58, "asymmetry": 0.14, "Vzz_axis": "at 59° to its shortest bond (to C)", "isotope": "14N", "quadrupole_coupling_size_MHz": 3.75, "highest_NQR_line_MHz": 2.94}, "H1": {"Vzz_1e21_V_per_m2": 2.82, "asymmetry": 0.07, "isotope": "2H", "quadrupole_coupling_size_MHz": 0.195, "highest_NQR_line_MHz": 0.15}, "H2": {"Vzz_1e21_V_per_m2": 2.86, "asymmetry": 0.02, "isotope": "2H", "quadrupole_coupling_size_MHz": 0.198, "highest_NQR_line_MHz": 0.149}, "H3": {"Vzz_1e21_V_per_m2": 2.83, "asymmetry": 0.07, "isotope": "2H", "quadrupole_coupling_size_MHz": 0.196, "highest_NQR_line_MHz": 0.15}, "H4": {"Vzz_1e21_V_per_m2": 3.91, "asymmetry": 0.11, "isotope": "2H", "quadrupole_coupling_size_MHz": 0.27, "highest_NQR_line_MHz": 0.21}, "H5": {"Vzz_1e21_V_per_m2": 3.65, "asymmetry": 0.12, "isotope": "2H", "quadrupole_coupling_size_MHz": 0.253, "highest_NQR_line_MHz": 0.197}, "H6": {"Vzz_1e21_V_per_m2": 2.73, "asymmetry": 0.06, "isotope": "2H", "quadrupole_coupling_size_MHz": 0.189, "highest_NQR_line_MHz": 0.144}, "H7": {"Vzz_1e21_V_per_m2": 2.81, "asymmetry": 0.07, "isotope": "2H", "quadrupole_coupling_size_MHz": 0.194, "highest_NQR_line_MHz": 0.149}, "H8": {"Vzz_1e21_V_per_m2": 2.78, "asymmetry": 0.04, "isotope": "2H", "quadrupole_coupling_size_MHz": 0.192, "highest_NQR_line_MHz": 0.146}, "H9": {"Vzz_1e21_V_per_m2": 2.85, "asymmetry": 0.04, "isotope": "2H", "quadrupole_coupling_size_MHz": 0.197, "highest_NQR_line_MHz": 0.15}, "H10": {"Vzz_1e21_V_per_m2": 2.82, "asymmetry": 0.07, "isotope": "2H", "quadrupole_coupling_size_MHz": 0.195, "highest_NQR_line_MHz": 0.149}, "H11": {"Vzz_1e21_V_per_m2": 2.81, "asymmetry": 0.07, "isotope": "2H", "quadrupole_coupling_size_MHz": 0.194, "highest_NQR_line_MHz": 0.149}, "H12": {"Vzz_1e21_V_per_m2": 2.61, "asymmetry": 0.06, "isotope": "2H", "quadrupole_coupling_size_MHz": 0.18, "highest_NQR_line_MHz": 0.138}, "H13": {"Vzz_1e21_V_per_m2": 2.8, "asymmetry": 0.02, "isotope": "2H", "quadrupole_coupling_size_MHz": 0.193, "highest_NQR_line_MHz": 0.146}, "Cd": {"Vzz_1e21_V_per_m2": 9.93, "asymmetry": 0.37}, "C1": {"Vzz_1e21_V_per_m2": 2.38, "asymmetry": 0.79}, "C2": {"Vzz_1e21_V_per_m2": 3.17, "asymmetry": 0.15}, "C3": {"Vzz_1e21_V_per_m2": 2.51, "asymmetry": 0.74}, "C4": {"Vzz_1e21_V_per_m2": 3.33, "asymmetry": 0.81}, "C5": {"Vzz_1e21_V_per_m2": 3.24, "asymmetry": 0.17}, "C6": {"Vzz_1e21_V_per_m2": 3.99, "asymmetry": 0.01}, "C7": {"Vzz_1e21_V_per_m2": 4.02, "asymmetry": 0.06}, "C8": {"Vzz_1e21_V_per_m2": 3.44, "asymmetry": 0.14}, "C9": {"Vzz_1e21_V_per_m2": 3.25, "asymmetry": 0.18}, "C10": {"Vzz_1e21_V_per_m2": 3.33, "asymmetry": 0.05}, "C11": {"Vzz_1e21_V_per_m2": 4.09, "asymmetry": 0.07}, "C12": {"Vzz_1e21_V_per_m2": 2.49, "asymmetry": 0.76}, "C13": {"Vzz_1e21_V_per_m2": 3.07, "asymmetry": 0.77}, "C14": {"Vzz_1e21_V_per_m2": 3.21, "asymmetry": 0.16}, "C15": {"Vzz_1e21_V_per_m2": 2.4, "asymmetry": 0.76}, "O1": {"Vzz_1e21_V_per_m2": 13.2, "asymmetry": 0.19, "isotope": "17O", "quadrupole_coupling_size_MHz": 8.16, "highest_NQR_line_MHz": 2.43}, "O2": {"Vzz_1e21_V_per_m2": 13.3, "asymmetry": 0.04, "isotope": "17O", "quadrupole_coupling_size_MHz": 8.26, "highest_NQR_line_MHz": 2.48}, "O3": {"Vzz_1e21_V_per_m2": 13.2, "asymmetry": 0.09, "isotope": "17O", "quadrupole_coupling_size_MHz": 8.17, "highest_NQR_line_MHz": 2.45}, "O4": {"Vzz_1e21_V_per_m2": 13.2, "asymmetry": 0.27, "isotope": "17O", "quadrupole_coupling_size_MHz": 8.19, "highest_NQR_line_MHz": 2.42}, "O5": {"Vzz_1e21_V_per_m2": -14.0, "asymmetry": 0.84, "isotope": "17O", "quadrupole_coupling_size_MHz": 8.69, "highest_NQR_line_MHz": 2.36}, "S": {"Vzz_1e21_V_per_m2": -1.52, "asymmetry": 0.81, "isotope": "33S", "quadrupole_coupling_size_MHz": 2.55, "highest_NQR_line_MHz": 1.41}}}, "ground_state": {"method": "r²SCAN+rVV10", "program": "dft", "energy_above_hull_meV_per_atom": 212, "magnetic_order": "none"}, "notes_on_the_results": {"notes": ["By Löwdin's projections, N1's p orbital along the axis of Vzz holds 1.59 electrons, and the two across it 1.19 each on average; N2's p orbital along the axis of Vzz holds 1.60 electrons, and the two across it 1.20 each on average; N3's p orbital along the axis of Vzz holds 1.59 electrons, and the two across it 1.19 each on average. These counts move charge from anions to cations, so they compare only between sites with like neighbours, and to about 0.03 electron. In our tests such counts followed large changes of a gradient, but not always those of about 10%.", "Where the asymmetry is near 1, Vzz's sign and axis say little.", "The remaining notes are on the crystal's structure and ground state.", "Its volume ends 6% smaller than in the measured structure from which it began. The calculation leaves out thermal and zero-point expansion."]}, "run_times": {"this_property": ["r²SCAN+rVV10 single point with electric field gradients (76 atoms, 60 k-points): 58 s on 16 vCPUs (Intel Xeon).", "r²SCAN+rVV10 single point (76 atoms, 60 k-points): 76 s on 16 vCPUs (Intel Xeon).", "Together these used 36 vCPU-minutes."]}}